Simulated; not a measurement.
{"formula": "Ba3AgSbO6", "space_group": "R-3c", "property": "large polarons", "method": {"name": "r²SCAN, by Fröhlich's model and Feynman's solution of it, from the band masses, the Born charges and the vibrations at Γ", "program": "dft", "known_error": "In our tests on six simple semiconductors and halides, the electrons' coupling lay within 20% of the value that follows from measurements in five (listed by Devreese, arXiv:cond-mat/0004497) and was half of it in CuCl (whose measured phonon we took from memory), and holes, edges of d or f bands and compounds of Pb, Bi or Po weren't tested."}, "notes": ["Spin–orbit coupling is left out. Where an edge is made of the levels of Sb, other than s levels, it can change that carrier's mass severalfold, and the other values change with the mass.", "Masses are in electron masses, at the polar phonons' energy from each band edge, and α is the Fröhlich coupling. The model leaves out short-range forces, which can trap a carrier whatever its α.", "Here k is in the reciprocal vectors of the cell that is given.", "The remaining notes are on the crystal's structure and ground state.", "r²SCAN puts Cu's and Ag's filled d levels too high, so such a compound's gap is typically 0.8 to 1.5 eV too narrow, and can close."], "structure": {"cell": {"a": 10.209, "c": 12.312}, "sites": [["Ag", "6a", 0, 0, 0.25], ["Ba", "18e", 0.3474, 0, 0.25], ["Sb", "6b", 0, 0, 0], ["O", "36f", 0.0161, 0.1686, 0.4051]], "relaxed_in": "r²SCAN", "starting_structure": "a guess, made by putting other elements into another crystal's structure, and relaxing or resizing it with learned potentials"}, "values": {"electron_frohlich_coupling": 2.0, "electron_polaron_binding_meV": 100, "electron_polaron_mass_m_e": 0.6, "hole_frohlich_coupling": 5.89, "hole_polaron_binding_meV": null, "hole_polaron_mass_m_e": null, "mean_longitudinal_polar_phonon_meV": 49}, "ground_state": {"method": "r²SCAN", "program": "dft", "energy_above_hull_meV_per_atom": 0, "magnetic_order": "none"}, "notes_on_the_results": {"notes": ["ε∞ is 4.03 and ε₀ is 15.1, and 1/ε∞ − 1/ε₀, as a mean over directions, is 0.182. The longitudinal polar modes that screen most lie between 26 and 73 meV.", "Electrons, at Γ: the conductivity mass is 0.40, and α uses ⟨√m⟩² = 0.40. Summed over the polar modes, α is 2.00, and with a mean phonon of 49 meV the length √(ħ/2mω) is 14.0 Å. The polaron is bound by 99.9 meV, and its mass is 0.60.", "Holes, at the zone-boundary point k = (0.5, 0.5, 0): the conductivity mass is 3.0, and α uses ⟨√m⟩² = 3.4. Summed over the polar modes, α is 5.89, and with a mean phonon of 48 meV the length √(ħ/2mω) is 4.8 Å. The polaron is bound by 317 meV, and its mass is 36. With the band's anisotropy, the coupling adds to the polaron's mass, to first order, as α = 7.68 would in a round band. By direction and band, the masses run from about 1.3 to 25 or more, so one mass stands for them only roughly. The polaron's binding and mass count as no value, since so strongly coupled a carrier may well trap itself and hop, which a large polaron's model doesn't describe.", "Each band within 0.12 eV of an edge is calculated out to 0.4 Å⁻¹ from it, and interpolated smoothly between the calculated directions. The conductivity mass is from the carriers' mean squared speed in those bands, by Boltzmann's weights. Their kT is set to two fifths of the phonons' energy, so that a parabolic band's current would be carried at that energy.", "For the coupling and the range of masses, a band is taken as a parabola in each direction, which understates α and the polaron's mass where it flattens further out. Where it doesn't reach the phonons' energy, the parabola is fitted where it comes nearest to that, and is rough. In the coupling, a split-off band counts by its Boltzmann factor at 300 K, or is left out if it's over 0.04 eV away and flat in some direction. A polaron's mass is the conductivity mass times the factor that Feynman's whole solution gives for the ellipsoid that best fits its band."]}, "run_times": {"this_property": ["r²SCAN DFPT Γ-point phonons, permittivity and Born charges with their ground state (22 atoms, 54 k-points, further k-points of its own for the field's response): 59 s on 16 vCPUs (AMD EPYC).", "r²SCAN single point with band energies, 2 runs (22 atoms, 32 k-points): 13 s (bands at 56 k-points) and 17 s (bands at 105 k-points) on 16 vCPUs (AMD EPYC).", "Together these used 24 vCPU-minutes."]}}